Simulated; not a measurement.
{"formula": "K4Mo3O7(O2)4·2H2O", "space_group": "P-1", "property": "spin–orbit splittings at the band edges", "method": {"name": "r²SCAN with spin–orbit coupling", "program": "dft", "known_error": "In our tests on 11 semiconductors with no atom heavier than tellurium, r²SCAN's split-off energies were typically 5% under the measured ones (in Carrier and Wei, arXiv:cond-mat/0403409), while its gaps are usually too narrow, and its spin splittings have had only one test against measurement (Sakano et al., arXiv:1205.3005)."}, "notes": ["The bands, and so the gap, were made self-consistent with spin–orbit coupling, with no atom moved.", "The crystal has an inversion, which with time reversal keeps every level twofold, so no band's spins are split.", "Coordinates of k are in the reciprocal axes of the conventional cell.", "The remaining notes are on the crystal's structure and ground state.", "The gap in r²SCAN is typically 20 to 30% too narrow, by our tests."], "caution": "The crystal's structure or ground state is in some doubt; see the notes after the results.", "values": {"r²SCAN_gap_without_the_coupling_eV": 2.75, "r²SCAN_gap_with_the_coupling_eV": 2.74, "valence_top_at": "zone-boundary point k = (0, 0.5, 0)", "conduction_bottom_at": "zone-boundary point k = (0, 0.5, 0)", "valence_spin_splitting_meV": 0, "valence_spin_splitting_coefficient_α_eV_Å": 0, "conduction_spin_splitting_meV": 0, "conduction_spin_splitting_coefficient_α_eV_Å": 0}, "structure": {"cell": {"a": 8.436, "b": 8.391, "c": 12.172, "alpha": 103.25, "beta": 104.82, "gamma": 102.63}, "sites": [["K", "2i", 0.0674, 0.3042, 0.4155], ["K", "2i", 0.2706, 0.4488, 0.036], ["K", "2i", 0.3326, 0.9871, 0.0893], ["K", "2i", 0.4294, 0.7616, 0.5216], ["Mo", "2i", 0.0835, 0.811, 0.2761], ["Mo", "2i", 0.2675, 0.5833, 0.7695], ["Mo", "2i", 0.3051, 0.1404, 0.7392], ["O", "2i", 0.0222, 0.8101, 0.1067], ["O", "2i", 0.059, 0.0433, 0.6961], ["O", "2i", 0.0821, 0.757, 0.4236], ["O", "2i", 0.0915, 0.6705, 0.1262], ["O", "2i", 0.104, 0.1931, 0.1274], ["O", "2i", 0.1243, 0.6281, 0.3429], ["O", "2i", 0.1699, 0.7215, 0.8408], ["O", "2i", 0.1995, 0.3714, 0.7902], ["O", "2i", 0.2158, 0.57, 0.6185], ["O", "2i", 0.2726, 0.1965, 0.5885], ["O", "2i", 0.2815, 0.956, 0.3269], ["O", "2i", 0.3243, 0.1541, 0.9072], ["O", "2i", 0.3656, 0.9604, 0.7044], ["O", "2i", 0.3612, 0.3914, 0.3519], ["O", "2i", 0.4407, 0.2935, 0.6753], ["O", "2i", 0.4786, 0.2565, 0.896], ["O", "2i", 0.4894, 0.6678, 0.8363], ["H", "2i", -0.0057, 0.7783, 0.8516], ["H", "2i", 0.0658, 0.1733, 0.0416], ["H", "2i", 0.2937, 0.3197, 0.2709], ["H", "2i", 0.4478, 0.4744, 0.3382]], "relaxed_in": "r²SCAN", "starting_structure": "a calculated one from the Materials Project"}, "ground_state": {"method": "r²SCAN", "program": "dft", "energy_above_hull_meV_per_atom": 105, "magnetic_order": "none"}, "notes_on_the_results": {"notes": ["Without the coupling, neither edge is a threefold level that lies clear of the other bands, so no split-off energy is given.", "The remaining notes are on the crystal's structure and ground state.", "The crystal's relaxation moved far from the starting structure."]}, "run_times": {"this_property": ["r²SCAN+SOC single point with band energies (56 atoms, 18 k-points, with a search for the band edges over many further k-points): 70 s on 16 vCPUs (Intel Xeon)."]}}